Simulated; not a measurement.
{"property": "binding energies and charge levels of a defect pair", "host": "θ-Al₂O₃", "formula": "Al2O3", "space_group": "C2/m", "defect": "F on a site of O next to a vacancy of O", "symbol": "F_O–v_O", "method": "The defects' values and the gaps are calculated by DFT, and not measured. The main ones are the hybrid HSE06's, with PBE0's and r²SCAN's beside them where those were obtained. The program is the DFT code, a plane-wave PAW code, at 420 eV, with one mean-value k-point in each supercell. In every functional the cell is held at r²SCAN's lattice, and the host's sites and the distances between them are r²SCAN's. At each charge r²SCAN relaxed many starts in the small cell (sites, bonds made or broken, spins and random moves), and the best of those in the main cell. HSE06 then relaxed the best few at the charges that might be stable, with further starts where a carrier might settle on one atom. PBE0, whose gap is wider, relaxed HSE06's lowest states again. Charged cells have Kumagai and Oba's correction (Phys. Rev. B 89, 195205), by our own code, with the static permittivity. Band edges are the perfect crystal's in the same functional, a hybrid's from a coarse mesh plus r²SCAN's change to a fine one, and they aren't shifted to the measured gap. As a check of the size, r²SCAN's lowest structures were relaxed again in the large cell. There is no spin–orbit coupling, dispersion term or vibrational energy. Each run's spin is collinear and fixed. Open shells with no net spin were tried only on dangling bonds in a covalent crystal, or where some moments had turned over by themselves. Holes on separate anions were mostly tried only with parallel spins, so their net spin is undecided.", "known_error": "Against 60 measured levels of pairs, most of them in Si and none a deep one in an oxide, this method's HSE06 missed by 0.09 eV on average and by at most 0.42, so close levels or spins may be in the wrong order, and 14 of the 60 came out metastable or at or beyond a band's edge. Against 18 measured binding energies HSE06 missed by 0.21 eV on average and by at most 0.74, nearly always binding too strongly. Other functionals' values weren't checked against measurements. Levels in wide-gap oxides and nitrides are probably less sure, since they move with the share of exact exchange. The large cell moved about 95% of r²SCAN's levels and bindings by 0.09 eV or less, though it tends to move a layered host's further. Searching 61 defects again, with three times the random moves, found a lower state in HSE06 for 5 of them, by 0.2 to 0.5 eV, and at 7 of 183 stable charges.", "definitions": "The two parts are nearest neighbours of their kinds of site, and an interstitial lies beside its partner or on an atom beside it. A binding energy is the separate parts' energy less the pair's, so it's positive where they attract. At a fixed charge the parts share it in the cheapest way that their counted states allow, which may leave a hole (h⁺) or an electron (e⁻) to the crystal. At a given Fermi level each has its own stable charge, and electrons come and go at that level. A neutral defect is the lowest of its neutral state and its charged ones with their carriers given to the crystal, at the band's edge or self-trapped. Each charge has the lowest sites, shape and spin that were found for it, so a level may join states on unlike sites. Levels are thermodynamic. Stable charges, structures and unlabelled values are HSE06's. A level at or just beyond an edge is of a localised state, and may lie inside the real gap, above all where HSE06's is too narrow. Another functional's values are for the same charges, from its own valence band, and may lie outside its own gap. They're left out where no such state was obtained in it, or its lowest isn't counted. A state isn't counted if a carrier has over 30% of its weight spread on the far half of the atoms, so shallow, hydrogen-like levels are missing, and such a donor or acceptor shows as charged across the gap. Nor is one in which the host breaks down at an extreme charge, by joining its anions with more holes than the parts bring or by further atoms leaving their sites, though most that have a milder charge's shape do count, as do most pairs with v_O at +2. Such states weren't searched in full. A state's energy is its cell's less the perfect cell's, with its electrons exchanged at the valence band's top and no reservoir for its atoms. Its nearest atoms are in Å from its middle. An atom's moment is the spin in its share of the cell, which can be a neighbour's dangling bond's. A small v is a vacancy.", "notes_with_values_in_HSE06_unless_they_name_another_method": [], "band_gap_eV": {"HSE06": 6.57, "PBE0": 7.32, "r2SCAN": 5.55}, "binding_energies": {"at_fixed_charge": [{"reaction": "F_O(+1) + v_O(+2) → F_O–v_O(+3)", "binding_eV": {"HSE06": -0.73, "PBE0": -0.73, "r2SCAN": -0.74, "r2SCAN_in_the_large_cell": -0.69}}, {"reaction": "F_O(+1) + v_O(0) → F_O–v_O(+1)", "binding_eV": {"HSE06": 0.25, "PBE0": 0.25, "r2SCAN": 0.25, "r2SCAN_in_the_large_cell": 0.24}}, {"reaction": "F_O(0) + v_O(0) → F_O–v_O(0)", "binding_eV": {"HSE06": 0.83, "PBE0": 0.82, "r2SCAN": 0.82, "r2SCAN_in_the_large_cell": 0.81}}, {"reaction": "F_O(-1) + v_O(0) → F_O–v_O(-1)", "binding_eV": {"HSE06": 0.74, "PBE0": 0.73, "r2SCAN": 0.78, "r2SCAN_in_the_large_cell": 0.78}}], "by_fermi_level_in_HSE06": [{"fermi_level": "the valence band's top", "reaction": "F_O(+1) + v_O(+2) → F_O–v_O(+3)", "binding_eV": {"HSE06": -0.73}}, {"fermi_level": "mid-gap", "reaction": "F_O(+1) + v_O(+2) + 2 e⁻ → F_O–v_O(+1)", "binding_eV": {"HSE06": 0.21}}, {"fermi_level": "the conduction band's bottom", "reaction": "F_O(-1) + v_O(-1) → F_O–v_O(-1) + e⁻", "binding_eV": {"HSE06": 0.68}}], "between_neutral_defects_in_HSE06": {"binding_eV": {"HSE06": 0.83}, "with_their_carriers_in_the_crystal": []}}, "stable_charges_in_HSE06": [3, 1, 0, -1], "charge_transition_levels": [{"transition": "(+3/+1)", "above_valence_band_eV": {"HSE06": 2.81, "PBE0": 3.2, "r2SCAN": 1.93, "r2SCAN_in_the_large_cell": 1.95}, "below_conduction_band_in_HSE06_eV": 3.76}, {"transition": "(+1/0)", "above_valence_band_eV": {"HSE06": 5.76, "PBE0": 6.15, "r2SCAN": 4.89, "r2SCAN_in_the_large_cell": 4.89}, "below_conduction_band_in_HSE06_eV": 0.81}, {"transition": "(0/-1)", "above_valence_band_eV": {"HSE06": 5.92, "PBE0": 6.32, "r2SCAN": 5.17, "r2SCAN_in_the_large_cell": 5.16}, "below_conduction_band_in_HSE06_eV": 0.65}], "levels_of_metastable_charges_between": [{"transition": "(+3/+2)", "above_valence_band_eV": {"HSE06": 3.29, "r2SCAN": 2.3}, "below_conduction_band_in_HSE06_eV": 3.28}, {"transition": "(+2/+1)", "above_valence_band_eV": {"HSE06": 2.33, "r2SCAN": 1.55}, "below_conduction_band_in_HSE06_eV": 4.23}], "levels_at_or_just_beyond_an_edge_in_HSE06": [{"transition": "(-1/-2)", "above_valence_band_eV": {"HSE06": 6.91, "r2SCAN": 6.05}, "below_conduction_band_in_HSE06_eV": -0.34}], "parts_alone": {"F_O": {"stable_charges_in_HSE06": [1, -1], "charge_transition_levels": [{"transition": "(+1/-1)", "above_valence_band_eV": {"HSE06": 6.08, "PBE0": 6.48, "r2SCAN": 5.29, "r2SCAN_in_the_large_cell": 5.29}, "below_conduction_band_in_HSE06_eV": 0.48}], "levels_of_metastable_charges_between": [{"transition": "(+1/0)", "above_valence_band_eV": {"HSE06": 6.33, "PBE0": 6.73, "r2SCAN": 5.46, "r2SCAN_in_the_large_cell": 5.45}, "below_conduction_band_in_HSE06_eV": 0.24}, {"transition": "(0/-1)", "above_valence_band_eV": {"HSE06": 5.83, "PBE0": 6.23, "r2SCAN": 5.13, "r2SCAN_in_the_large_cell": 5.13}, "below_conduction_band_in_HSE06_eV": 0.73}]}, "v_O": {"stable_charges_in_HSE06": [2, 0, -1], "charge_transition_levels": [{"transition": "(+2/0)", "above_valence_band_eV": {"HSE06": 3.3, "PBE0": 3.69, "r2SCAN": 2.42, "r2SCAN_in_the_large_cell": 2.42}, "below_conduction_band_in_HSE06_eV": 3.26}, {"transition": "(0/-1)", "above_valence_band_eV": {"HSE06": 6.51, "PBE0": 6.91, "r2SCAN": 5.64, "r2SCAN_in_the_large_cell": 5.63}, "below_conduction_band_in_HSE06_eV": 0.06}], "levels_of_metastable_charges_between": [{"transition": "(+2/+1)", "above_valence_band_eV": {"HSE06": 3.62, "PBE0": 4.01, "r2SCAN": 2.63, "r2SCAN_in_the_large_cell": 2.62}, "below_conduction_band_in_HSE06_eV": 2.94}, {"transition": "(+1/0)", "above_valence_band_eV": {"HSE06": 2.98, "PBE0": 3.38, "r2SCAN": 2.21, "r2SCAN_in_the_large_cell": 2.21}, "below_conduction_band_in_HSE06_eV": 3.58}]}}, "states": [{"method": "HSE06", "charge": 3, "stable_for_fermi_levels_eV": [0.0, 2.81], "net_spin_μB": 0, "structure": "One Al lies between the sites, with 6 O at 1.74 to 2.23 Å. One F lies on a 3-fold site of O, with 3 Al at 1.81 to 2.15 Å. A 4-fold site of Al is empty, 1.19 Å from the Al and 3.15 Å from the F. A 3-fold site of O is empty, 2.94 Å from the Al and 2.94 Å from the F. The two empty sites are 1.75 Å apart. Those two atoms are 3.90 Å apart.", "energy_eV": {"HSE06": 321.467}, "of_which_Kumagai_Oba_correction_eV": 1.483, "nearest_atoms": ["Al 1.12 0.36 1.41", "F -2.08 -1.05 -0.32", "O 1.64 -1.07 0.56", "O 1.65 1.77 0.55", "O -0.64 0.34 1.65", "Al -2.58 -1.09 -2.06", "Al -2.47 0.46 1.05", "Al -2.47 -2.66 1.05", "Al 0.66 2.00 -2.74", "O 1.12 1.67 3.13", "Al 0.67 -1.30 -2.76", "O 1.12 -0.99 3.14", "O 3.20 0.35 2.21", "O 0.77 0.35 -3.79", "Al 2.19 0.34 3.70", "O -2.63 -1.10 2.24"], "next_state_found": {"method": "HSE06", "higher_by_eV": {"HSE06": 0.05}, "net_spin_μB": 0, "structure": "One Al lies between the sites, with 6 O at 1.74 to 2.19 Å. One F lies on a 3-fold site of O, with 3 Al at 1.81 to 2.17 Å. A 4-fold site of Al is empty, 1.23 Å from the Al and 3.32 Å from the F. A 3-fold site of O is empty, 2.97 Å from the Al and 2.86 Å from the F. The two empty sites are 1.75 Å apart. Those two atoms are 4.09 Å apart."}}, {"method": "HSE06", "charge": 2, "stable_for_fermi_levels_eV": null, "net_spin_μB": 1, "structure": "One F lies on a 3-fold site of O, with 3 Al at 1.80 to 2.13 Å. A 3-fold site of O is empty, 2.98 Å from the F. Its largest moments, in μB, are 0.42 on Al, 0.12 on Al and 0.12 on Al.", "energy_eV": {"HSE06": 324.759}, "of_which_Kumagai_Oba_correction_eV": 0.675}, {"method": "HSE06", "charge": 1, "stable_for_fermi_levels_eV": [2.81, 5.76], "net_spin_μB": 0, "structure": "One F lies on a 3-fold site of O, with 3 Al at 1.91 to 2.07 Å. A 3-fold site of O is empty, 2.77 Å from the F.", "energy_eV": {"HSE06": 327.094}, "of_which_Kumagai_Oba_correction_eV": 0.143, "nearest_atoms": ["F -0.67 0.73 -0.97", "Al -0.16 0.53 0.86", "Al -0.25 -2.06 0.67", "Al 2.63 -0.74 1.32", "Al -0.33 2.27 -2.27", "Al -0.34 -0.83 -2.28", "O -0.20 0.72 -3.47"]}, {"method": "HSE06", "charge": 0, "stable_for_fermi_levels_eV": [5.76, 5.92], "net_spin_μB": 1, "structure": "One F lies on a 3-fold site of O, with 3 Al at 1.92 to 2.14 Å and 1 O at 2.47 Å. A 3-fold site of O is empty, 2.86 Å from the F. Its largest moments, in μB, are 0.27 on Al, 0.24 on Al and 0.15 on Al.", "energy_eV": {"HSE06": 332.852}, "of_which_Kumagai_Oba_correction_eV": 0, "nearest_atoms": ["F -0.65 0.75 -1.03", "Al -0.07 0.38 1.00", "Al -0.36 -2.04 0.69", "Al 2.51 -0.72 1.36", "Al -0.34 2.23 -2.20", "Al -0.36 -0.83 -2.20", "O -0.21 0.71 -3.46"], "next_state_found": {"method": "HSE06", "higher_by_eV": {"HSE06": 0.27}, "net_spin_μB": 1, "structure": "One F lies 0.42 Å from a 3-fold site of O, with 2 Al at 1.77 to 2.01 Å. A 3-fold site of O is empty, 3.12 Å from the F. Its largest moments, in μB, are 0.28 on Al, 0.18 on Al and 0.17 on Al."}}, {"method": "HSE06", "charge": -1, "stable_for_fermi_levels_eV": [5.92, 6.57], "net_spin_μB": 0, "structure": "One F lies between the sites, with 2 Al at 1.82 to 1.88 Å and 2 O at 2.35 to 2.38 Å. A 3-fold site of O is empty, 3.68 Å from the F. A 3-fold site of O is empty, 1.00 Å from the F. The two empty sites are 2.72 Å apart.", "energy_eV": {"HSE06": 338.774}, "of_which_Kumagai_Oba_correction_eV": 0.211, "nearest_atoms": ["F -1.09 1.01 0.44", "Al 2.38 -0.01 -0.35", "Al -0.10 0.10 1.68", "Al 2.58 -2.57 -0.34", "Al -0.23 -1.32 -0.78", "Al -0.23 1.80 -1.03", "O -0.49 3.26 0.14", "O -3.14 1.72 1.42", "O -2.09 1.75 -1.62", "Al -3.35 1.70 -0.32", "O -0.10 0.31 -2.29", "O 0.80 1.62 2.13"], "next_state_found": {"method": "HSE06", "higher_by_eV": {"HSE06": 0.44}, "net_spin_μB": 0, "structure": "One F lies 0.49 Å from a 3-fold site of O, with 2 Al at 1.74 to 1.83 Å. A 3-fold site of O is empty, 3.29 Å from the F."}}, {"method": "HSE06", "charge": -2, "stable_for_fermi_levels_eV": null, "net_spin_μB": 1, "structure": "One F lies 0.94 Å from a 3-fold site of O, with 2 Al at 1.85 to 1.89 Å and 2 O at 2.36 to 2.40 Å. A 3-fold site of O is empty, 3.62 Å from the F. Its largest moments, in μB, are 0.15 on Al, 0.15 on Al and 0.14 on Al.", "energy_eV": {"HSE06": 345.682}, "of_which_Kumagai_Oba_correction_eV": 0.802}, {"method": "HSE06", "charge": -3, "stable_for_fermi_levels_eV": null, "net_spin_μB": 0, "structure": "One F lies 0.95 Å from a 3-fold site of O, with 2 Al at 1.73 to 1.92 Å. A 3-fold site of O is empty, 3.15 Å from the F. Of the host's other atoms, these have drawn together: Al–Al from 3.19 to 2.62 Å and Al–Al from 3.19 to 2.47 Å. Of the host's other atoms, these have drawn apart: O–Al from 2.00 to 2.87 Å and O–Al from 2.00 to 2.95 Å.", "energy_eV": {"HSE06": 352.785}, "of_which_Kumagai_Oba_correction_eV": 1.749}], "search": {"charges_tried": [-3, -2, -1, 0, 1, 2, 3], "r2SCAN_relaxations_in_the_small_cell": 469, "r2SCAN_relaxations_in_the_main_cell": 55, "HSE06_relaxations": 28}, "host_crystal": {"lattice": "relaxed in r²SCAN", "primitive_cell_Å": ["0.0000 2.9092 0.0000", "-1.3529 0.0000 5.4543", "5.9033 -1.4546 -0.0127"], "atoms_Å": ["Al 0.6674 0.0000 1.6106", "Al 3.8830 1.4546 3.8310", "Al 3.7904 0.0000 0.9883", "Al 0.7599 1.4546 4.4533", "O 1.0732 0.0000 3.3170", "O 3.4771 1.4546 2.1246", "O 1.9574 0.0000 0.3608", "O 2.5929 1.4546 5.0808", "O 4.8216 0.0000 4.1177", "O -0.2713 1.4546 1.3239"], "static_permittivity_in_r2SCAN_xx_yy_zz": [8.1, 8.5, 8.4], "supercells": {"small": {"atoms": 100, "nearest_image_Å": 10.2}, "main": {"atoms": 190, "nearest_image_Å": 12.9, "matrix": [[4, -1, 0], [1, -1, -2], [3, 2, 1]], "k_point": [0.188, 0.353, 0.25]}, "large": {"atoms": 380, "nearest_image_Å": 16.2}}}, "run_times": ["search of many r²SCAN relaxations, four at a time, in the small cell, 12 runs (99 to 100 atoms): 633 to 1,322 s each on 16 vCPUs (AMD EPYC).", "r²SCAN relaxation, in the main cell, 56 runs: 33 to 205 s each on 8 vCPUs (AMD EPYC, Intel Xeon).", "HSE06 band edges, in the primitive cell (10 atoms): 11 s on 32 vCPUs (AMD EPYC).", "r²SCAN band edges, in the primitive cell, 2 runs (10 atoms): 6 to 38 s each on 32 vCPUs (AMD EPYC).", "HSE06 relaxation, in the main cell, 29 runs: 5 to 19 s each on one H100.", "r²SCAN relaxation, in the large cell, 5 runs: 4 to 9 s each on one H100.", "PBE0 relaxation, in the main cell, 5 runs: 5 to 7 s each on one H100.", "PBE0 band edges, in the primitive cell (10 atoms): 12 s on 32 vCPUs (AMD EPYC)."]}